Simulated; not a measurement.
{"formula": "Cu2ZnSnS4", "space_group": "I-4", "property": "surface energy and band edges", "of": {"face": "(1 1 2)", "terminations": ["Cu2ZnSn, with S at 0.69 Å beneath it as cut", "3 S, with S at 0.13 Å beneath it as cut"]}, "method": {"name": "r²SCAN on a slab", "program": "dft"}, "notes": ["The cut breaks 3.9 Cu–S (2.30 Å), 2.0 Sn–S (2.44 Å) and 2.0 Zn–S (2.34 Å) bonds per nm², for the two new faces together.", "The slab's two sides differ, so its energy and stress are their means, and any pair of numbers is in the order of the terminations.", "The slab is bare and stoichiometric. A learned potential (PET-OMat) chose its cut.", "The values leave out spin–orbit coupling.", "The remaining notes are on the crystal's structure and ground state.", "r²SCAN puts Cu's and Ag's filled d levels too high, so such a compound's gap is typically 0.6 to 1.1 eV too narrow, and can close."], "caution": "Some of these results are doubtful; see the notes after them.", "structure": {"cell": {"a": 5.414, "c": 10.821}, "sites": [["Cu", "2a", 0, 0, 0], ["Cu", "2c", 0, 0.5, 0.25], ["Zn", "2b", 0, 0, 0.5], ["Sn", "2d", 0, 0.5, 0.75], ["S", "8g", 0.2423, 0.2642, 0.3791]], "relaxed_in": "r²SCAN", "starting_structure": "a measured one from the Crystallography Open Database", "slab": {"atoms": 48, "thickness_A": 18.8, "surface_cell": {"a": 6.63, "b": 7.66, "gamma": 90.0}}}, "values": {"mean_surface_energy_J_per_m2": null, "ionisation_energy_eV": null, "electron_affinity_eV": null}, "ground_state": {"method": "r²SCAN", "program": "dft", "energy_above_hull_meV_per_atom": 2, "magnetic_order": "none"}, "notes_on_the_results": {"notes": ["As cut, the slab seems to have an electric field inside, from a polar cut or from charge that passes between its sides, and it wasn't relaxed. Another termination of this face needn't have one. Such a field tilts a slab's levels, and makes its energy depend on its thickness. So its figures are unreliable, and none is given as a value."], "on_the_method": {"known_error": "None applies, since it gives no value."}}, "run_times": {"this_property": ["The learned potential PET-OMat, first guess at the structure, which DFT may not use (8 atoms): 7 s on 4 vCPUs (Intel Xeon).", "The learned potential PET-OMat, screening and relaxations of candidate slabs, 5 runs (at most 128 atoms): from 54 s (1 face) to 5.8 min (14 faces) on 16 vCPUs (AMD EPYC), summing to 13 min.", "r²SCAN single point, 26 runs: from 14 s (16 atoms, 105 k-points) to 52 min (144 atoms, 9 k-points, cell with vacuum) on 16 vCPUs, summing to 2.8 h.", "r²SCAN single point, 5 runs (8 atoms): from 12 s (225 k-points) to 29 s (255 k-points) on 4 vCPUs (AMD EPYC), summing to 97 s.", "r²SCAN single point, 2 runs (cell with vacuum): 12 min (80 atoms, 54 k-points) and 99 min (144 atoms, 25 k-points) on 32 vCPUs (AMD EPYC).", "r²SCAN relaxation in a fixed cell, 3 runs (cell with vacuum): from 1.8 min (24 atoms, 16 k-points, 4 steps) to 6.7 min (40 atoms, 36 k-points, 3 steps) on 16 vCPUs, summing to 11 min.", "HSE06 single point with band energies (8 atoms, 5×5×5 k-mesh, bands at 1 k-point): 51 s on 16 vCPUs (Intel Xeon).", "r²SCAN single point with band energies, 2 runs (8 atoms, bands at 1 k-point): 5 s (5×5×5 k-mesh) and 5 s (128 k-points) on 4 vCPUs (AMD EPYC).", "HSE06 single point (24 atoms, 16 k-points, cell with vacuum): 22 min on 16 vCPUs (Intel Xeon).", "Together these used 117 vCPU-hours.", "These runs were for 8 cuts of its faces together."]}}